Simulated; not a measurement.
{"formula": "BiNbO4", "space_group": "P-1", "property": "electronic permittivity and Born charges", "method": {"name": "HSE06 perturbation theory, with the ions held, on the structure from r²SCAN", "program": "dft", "known_error": "In our tests of HSE06 on 19 crystals without moments, the electronic permittivity was typically 2% from the measured one, and at worst 35% too low."}, "notes": ["The indices and the reflectance, at normal incidence, hold well below the gap and above the vibrations, and the polarisability is by Clausius and Mossotti's relation. A single permittivity is a mean over directions, and the single index and the reflectance follow from the mean electronic permittivity. The principal indices are listed lowest first, and the birefringence is their spread.", "Tensors have x along a and y in the plane of a and b, and a Born tensor is that of the atom at its site's listed position, with a row for each direction of the field. An element's sites are numbered in the structure's order.", "The structure's stability wasn't tested in HSE06.", "The values leave out spin–orbit coupling.", "The remaining notes are on the crystal's structure and ground state.", "A real form can lie above another if it is made at high pressure or temperature. DFT can also misrank two forms, as r²SCAN puts rutile above anatase, and hcp Co above bcc.", "With spin–orbit coupling a gap in r²SCAN is usually too narrow, so it needn't be nearer the real one than the gap without."], "caution": "The crystal's structure or ground state is in some doubt; see the notes after the results.", "structure": {"cell": {"a": 5.543, "b": 7.651, "c": 7.973, "alpha": 77.78, "beta": 89.75, "gamma": 92.86}, "sites": [["Bi", "2i", 0.2167, 0.1667, 0.1263], ["Bi", "2i", 0.2652, 0.122, 0.6281], ["Nb", "2i", 0.255, 0.6747, 0.1779], ["Nb", "2i", 0.2768, 0.6554, 0.6783], ["O", "2i", 0.0387, 0.8443, 0.6472], ["O", "2i", 0.0625, 0.4534, 0.7177], ["O", "2i", 0.0585, 0.894, 0.1765], ["O", "2i", 0.2009, 0.6705, 0.9515], ["O", "2i", 0.3434, 0.6807, 0.4473], ["O", "2i", 0.421, 0.4481, 0.2285], ["O", "2i", 0.46, 0.17, 0.8612], ["O", "2i", 0.4941, 0.1039, 0.322]], "relaxed_in": "r²SCAN", "starting_structure": "a measured one from the Crystallography Open Database"}, "values": {"electronic_permittivity": 5.35, "refractive_index": 2.31, "principal_refractive_indices": [2.269, 2.293, 2.376], "birefringence": 0.107, "reflectance_below_the_gap": 0.157, "electronic_polarisability_Å3_per_formula_unit": 11.7, "electronic_permittivity_tensor": [[5.61, 0.1, -0.06], [0.1, 5.28, -0.03], [-0.06, -0.03, 5.16]], "born_charges_e": [{"site": "Bi1", "mean": 4.63, "tensor": [[5.04, 0.28, -0.45], [0.36, 4.13, 0.2], [0.09, 0, 4.72]]}, {"site": "Bi2", "mean": 4.72, "tensor": [[5.37, 0.34, 0.09], [0.34, 4.45, 0.75], [-0.35, 0, 4.35]]}, {"site": "Nb1", "mean": 7.4, "tensor": [[7.56, -0.23, 0.11], [0.14, 7.87, -0.65], [0.48, 0.19, 6.76]]}, {"site": "Nb2", "mean": 6.87, "tensor": [[6.94, 0.26, -0.19], [-0.41, 6.83, -0.71], [-0.66, -0.2, 6.85]]}, {"site": "O1", "mean": -3.01, "tensor": [[-3.54, 0.58, 0.34], [0.87, -3.18, 0], [0.2, 0.07, -2.32]]}, {"site": "O2", "mean": -3.08, "tensor": [[-3.85, -2.09, 1.13], [-2.11, -3.88, 0.86], [0.9, 0.78, -1.51]]}, {"site": "O3", "mean": -2.96, "tensor": [[-2.99, 0.44, 0.87], [0.48, -4.08, 0.15], [0.56, -0.05, -1.81]]}, {"site": "O4", "mean": -2.82, "tensor": [[-1.98, 0.2, -0.7], [0.27, -1.45, -0.59], [-0.58, -0.8, -5.02]]}, {"site": "O5", "mean": -2.9, "tensor": [[-1.93, -0.34, 0.7], [-0.46, -1.44, -0.3], [0.68, -0.37, -5.34]]}, {"site": "O6", "mean": -3.15, "tensor": [[-3.79, 1.7, -1.2], [1.61, -4.08, 0.65], [-1.0, 0.56, -1.59]]}, {"site": "O7", "mean": -2.93, "tensor": [[-3.67, -1.31, 0.41], [-1.38, -2.32, -0.51], [0.21, -0.41, -2.8]]}, {"site": "O8", "mean": -2.77, "tensor": [[-3.17, 0.19, -1.11], [0.28, -2.86, 0.15], [-0.55, 0.24, -2.28]]}]}, "ground_state": {"method": "r²SCAN", "program": "dft", "energy_above_hull_meV_per_atom": 8, "magnetic_order": "none"}, "notes_on_the_results": {"notes": ["The field's k-mesh was a little too coarse. So the response is corrected by two thirds of the change that r²SCAN shows from that mesh to a converged one, since HSE06's electronic permittivity changed by about that share in our tests. Uncorrected, its mean is 5.21.", "The remaining notes are on the crystal's structure and ground state.", "The crystal lies 8 meV per atom above another structure of this formula, a measured one (COD 1532718) in space group Pnna.", "Without spin–orbit coupling, a wide gap in r²SCAN of an oxide of Bi is typically within about 10% of the measured edge of absorption."]}, "run_times": {"this_property": ["HSE06 single point (24 atoms, 8 k-points): 35 s on 16 vCPUs (AMD EPYC).", "HSE06 DFPT permittivity and Born charges with their ground state (24 atoms, 8 k-points): 8.2 min on 16 vCPUs (Intel Xeon).", "r²SCAN DFPT permittivity and Born charges with their ground state, 2 runs (24 atoms): 37 s (8 k-points) and 3.4 min (30 k-points, 192-point k-mesh for the field's response in a reduced basis) on 16 vCPUs (AMD EPYC).", "Together these used 3.4 vCPU-hours."]}}